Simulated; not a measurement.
{"formula": "Ta5Ga2C3", "space_group": "R-3m", "property": "optical response and colour of a metal", "method": {"name": "r²SCAN", "program": "dft", "known_error": "In our tests on 21 metals, its reflectance near 633 nm missed the measured one by 4 percentage points in the median, but by 19 to 28 in copper, TiN and AuAl₂, and in an earlier test by 38 in VN."}, "notes": ["The spectrum is that of independent particles, without local fields or spin–orbit coupling. The free electrons' damping isn't calculated, but taken as 0.1 eV. The transitions between bands are smeared by 0.1 eV, and their lifetimes, which would smooth peaks and dips, are left out.", "A reflectance is a flat surface's at normal incidence, and the colour is that of its mirror reflection in daylight. They and ε are means over polarisations. The film is free-standing and has that mean ε, and the sunlight is AM1.5G. The sphere is far smaller than the wavelength, and a value for a range is a mean over photon energy.", "The lowest plasmon is taken as the first energy at which ε₁ rises through zero with an ε₂ under 2, or under 5 if that zero is sharp. The strongest peak of energy loss can lie far higher. Over 8 eV ε₁ often grazes zero, so the plasmon can be many eV wide, and another zero could have counted. Its energy hasn't been tested against measurement."], "values": {"unscreened_plasma_energy_of_free_electrons_eV": 3.3, "least_unscreened_plasma_energy_over_polarisations_eV": 1.62, "polarisation_of_plasmon_and_onset": "across c", "lowest_plasmon_eV": 22.19, "interband_onset_eV": null, "reflectance_percent": {"450 nm": 53, "550 nm": 56, "633 nm": 55, "650 nm": 55}, "permittivity_at_633_nm": {"ε1": 9.4, "ε2": 28}, "interband_ε2": {"0.5 eV": 41, "0.75 eV": 34, "1 eV": 36, "1.25 eV": 24, "1.5 eV": 26, "2 eV": 28, "3 eV": 17, "5 eV": 10}, "colour_CIELAB": {"L*": 80, "a*": -1, "b*": 2, "C*": 2}, "sunlight_absorbed_by_an_opaque_piece_percent": 44, "daylight_through_a_10_nm_film_percent": 16, "width_of_hyperbolic_range_eV": 0.0, "absorption_of_a_small_sphere_in_water_um2_per_um3": {"400 to 700 nm": 11, "700 to 1350 nm": 4.0}, "mean_interband_ε2_from_800_to_2500_nm": 31}, "structure": {"cell": {"a": 3.099, "c": 48.81}, "sites": [["Ta", "3a", 0, 0, 0], ["Ta", "6c", 0, 0, 0.192], ["Ta", "6c", 0, 0, 0.2808], ["Ga", "6c", 0, 0, 0.097], ["C", "3b", 0, 0, 0.5], ["C", "6c", 0, 0, 0.3601]], "relaxed_in": "r²SCAN", "starting_structure": "a calculated one, made by putting other elements into a structure from the Materials Project or the Crystallography Open Database and relaxing it with the learned potential PET-OMat"}, "ground_state": {"method": "r²SCAN", "program": "dft", "energy_above_hull_meV_per_atom": 0, "magnetic_order": "none"}, "notes_on_the_results": {"notes": ["The free electrons' plasma energy is 3.30 eV (3.9 across c and 1.6 along c). The plasmon is given for light polarised across c, where the crystal conducts best. That polarisation's ε₁ first rises through zero at 0.74 eV, but with an ε₂ of 35 that is too damped to count as a plasmon. The lowest zero that is sharp, or has little loss, is the plasmon at 22.19 eV.", "Up to 8 eV, the mean ε₂ of the transitions between bands has a local peak of 28 at 2.0 eV. For light polarised across c, the ε₂ of the transitions between bands is already over 1 at 0.3 eV, the lowest energy that is looked at, so no onset is given. A clear window, in which it stays under 1 just above the plasmon, is looked for only where the plasmon lies under 5 eV.", "The absorption of a small sphere of it in water has no strong, clear peak between 0.5 and 5 eV, but rises to 44 μm² per μm³ by 5 eV. The sphere's plasmon needs ε₁ near −3.5 and a small ε₂.", "From 3.66 eV to 4.83 eV, ε₁ is negative for one polarisation and positive for another, and that is the widest of several such stretches. But to count as hyperbolic it has to be larger in size than ε₂ in both, and no such range is 0.05 eV wide. Within that stretch it comes nearest at 4.30 eV, where ε is −1.8 + 11i across c and 1.8 + 12i along c."]}, "run_times": {"this_property": ["r²SCAN single point with independent-particle optics (10 atoms, 484 k-points, 68 empty bands): 21 min on 4 vCPUs (AMD EPYC)."]}}